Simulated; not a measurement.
{"formula": "Tm3Cu4Sn4", "space_group": "Immm", "property": "optical response and colour of a metal", "method": {"name": "r²SCAN", "program": "our DFT code", "known_error": "In our tests on 21 metals, its reflectance near 633 nm missed the measured one by 4 percentage points in the median, but by 19 to 28 in copper, TiN and AuAl₂, and in an earlier test by 38 in VN."}, "notes": ["The spectrum is that of independent particles, without local fields or spin–orbit coupling. The free electrons' damping isn't calculated, but taken as 0.1 eV. The transitions between bands are smeared by 0.1 eV, and their lifetimes, which would smooth peaks and dips, are left out.", "A reflectance is a flat surface's at normal incidence, and the colour is that of its mirror reflection in daylight. They and ε are means over polarisations. The film is free-standing and has that mean ε, and the sunlight is AM1.5G. The sphere is far smaller than the wavelength, and a value for a range is a mean over photon energy. The dip is the lowest clear local minimum from 390 to 750 nm, and its place is only rough.", "r²SCAN puts the filled d bands of Cu too high, so any transitions from them begin too low, in a true metal by some tenths of an eV. The 4f electrons of Tm are held in the core, so every transition from or to them is missing.", "The lowest plasmon is taken as the first energy at which ε₁ rises through zero with an ε₂ under 2, or under 5 if that zero is sharp. The strongest peak of energy loss can lie far higher. Over 8 eV ε₁ often grazes zero, so the plasmon can be many eV wide, and another zero could have counted. Its energy hasn't been tested against measurement.", "The remaining notes are on the crystal's structure and ground state.", "Tm is calculated as trivalent, with its 4f electrons held in the core, so their moment and levels are left out. Its PAW file is pslibrary's, regenerated with an added f projector that was set by agreement with VASP.", "r²SCAN puts grey tin, the reference for Sn, about 0.1 eV per atom too far below white tin, the metal (against the real difference in Mehl et al., arXiv:2010.07168). So a metal's formation energy can be about 0.1 eV too high for each Sn atom, as our fit to measured intermetallics also finds, with a wide scatter. That changes its energy above the hull only where elemental Sn is a competing phase.", "The ground state's values with spin–orbit coupling are our DFT code's without it, plus the changes that VASP finds in r²SCAN, since our DFT code can't add it with our PAW files that hold 4f electrons in the core."], "values": {"unscreened_plasma_energy_of_free_electrons_eV": 3.24, "least_unscreened_plasma_energy_over_polarisations_eV": 2.59, "polarisation_of_plasmon_and_onset": "along a", "lowest_plasmon_eV": 14.44, "interband_onset_eV": null, "reflectance_percent": {"450 nm": 50, "550 nm": 47, "633 nm": 48, "650 nm": 50}, "permittivity_at_633_nm": {"ε1": 5.3, "ε2": 18}, "dip_in_reflectance": {"wavelength_nm": 580, "reflectance_percent": 45}, "interband_ε2": {"0.5 eV": 34, "0.75 eV": 23, "1 eV": 18, "1.25 eV": 16, "1.5 eV": 23, "2 eV": 17, "3 eV": 18, "5 eV": 8.5}, "colour_CIELAB": {"L*": 75, "a*": 0, "b*": -3, "C*": 3}, "sunlight_absorbed_by_an_opaque_piece_percent": 49, "daylight_through_a_10_nm_film_percent": 24, "width_of_hyperbolic_range_eV": 0.0, "absorption_of_a_small_sphere_in_water_um2_per_um3": {"400 to 700 nm": 12, "700 to 1350 nm": 4.9}, "mean_interband_ε2_from_800_to_2500_nm": 21}, "structure": {"cell": {"a": 4.398, "b": 6.887, "c": 14.49}, "sites": [["Tm", "2a", 0, 0, 0], ["Tm", "4j", 0.5, 0, 0.3687], ["Cu", "8l", 0, 0.3112, 0.3284], ["Sn", "4h", 0, 0.2035, 0.5], ["Sn", "4i", 0, 0, 0.216]], "relaxed_in": "r²SCAN", "starting_structure": "a calculated one from the Materials Project"}, "ground_state": {"method": "r²SCAN", "program": "our DFT code", "energy_above_hull_meV_per_atom": 27, "magnetic_order_without_4f_moments": "none"}, "notes_on_the_results": {"notes": ["The free electrons' plasma energy is 3.24 eV (3.9 along a, 3.0 along b and 2.6 along c). The plasmon is given for light polarised along a, where the crystal conducts best. That polarisation's ε₁ first rises through zero at 1.07 eV, but with an ε₂ of 18 that is too damped to count as a plasmon. The lowest zero that is sharp, or has little loss, is the plasmon at 14.44 eV.", "Up to 8 eV, the mean ε₂ of the transitions between bands has a local peak of 24 at 1.6 eV. For light polarised along a, the ε₂ of the transitions between bands is already over 1 at 0.3 eV, the lowest energy that is looked at, so no onset is given. A clear window, in which it stays under 1 just above the plasmon, is looked for only where the plasmon lies under 5 eV.", "At 633 nm, depending on the polarisation, it reflects 47% along a, 50% along b and 48% along c, a contrast of 4 points by the unrounded values.", "The absorption of a small sphere of it in water has no strong, clear peak between 0.5 and 5 eV, but rises to 62 μm² per μm³ by 5 eV. The sphere's plasmon needs ε₁ near −3.5 and a small ε₂.", "From 0.44 eV to 1.07 eV, ε₁ is negative for one polarisation and positive for another, and that is the widest of several such stretches. But to count as hyperbolic it has to be larger in size than ε₂ in both, and no such range is 0.05 eV wide. Within that stretch it comes nearest at 0.77 eV, where ε is −10 + 22i along a, −6.1 + 29i along b and 9.7 + 22i along c."]}, "run_times": {"this_property": ["Our DFT code, r²SCAN single point with independent-particle optics (11 atoms, 320 k-points, 79 empty bands): 51 min on 4 vCPUs (AMD EPYC)."]}}